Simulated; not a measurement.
{"film": "amorphous In₂O₃", "defect": "one H in an oxygen vacancy", "method": "Plane-wave PAW DFT in VASP 6.6.1, with the potentials In_d, Ga_d_GW, Zn, O and H, at 450 eV, in a periodic amorphous cell of about 72 metal atoms, made self-consistent at the one k-point (¼, ¼, ¼). Each run begins with a rough one in PBEsol, which in a charged cell gives a BRMIX warning, as it starts from neutral atoms. Every run is a single point at a structure that r²SCAN relaxed in our DFT code, in a cell that a learned potential had quenched. A defect's structure is a minimum from a search about one site. It needn't be the lowest there, nor its charge the stable one. The cell has one defect for about 100 O, and a uniform background cancels any charge. Its O are matched to the perfect film's by the least movement, which also names any vacant site, and a distance from the defect is from the nearest of that site and its H. r²SCAN and LAK are meta-GGAs, and HSE06 is a screened hybrid. A shift is a core electron's binding energy, as XPS sees it, less its element's mean in the perfect cell. An initial-state shift has no hole, and is that of the depth of r²SCAN's 1s level, for the metals too. A shift with the hole comes from the cost in total energy of taking an electron from one atom's O 1s, In 3d, Ga 2p or Zn 2p shell and out of the cell, while the valence electrons relax, without spin, and the atoms and the other core electrons are held. That cost less the 1s level's depth is set against its mean over eight O, or two atoms of that metal, drawn at random from the perfect cell, and the difference is added to the initial-state shift. A defect's cell is aligned with the perfect one on the levels of the half of the atoms that lie furthest from the defect. The atoms described are any hydroxyl's O, the nearest metal to any H on metal and, where electrons are trapped, the nearby metal or pair of metals whose spheres gain most s electrons in r²SCAN. Beside an H, those must also match the metals that hold the electrons in our DFT code. If that leaves no O or no metal, the most changed one is added, which is that within 4 Å whose 1s level the defect moves most, up or down. In, Ga and Zn count as bonded to O within 2.65, 2.35 and 2.5 Å, and to H within 2.45, 2.2 and 2.25, and H to O within 1.3.", "film's_making": "The film is modelled by 7 cubic, periodic and stoichiometric cells of 180 atoms, with no surface and no hydrogen of their own. A learned potential cooled each from a melt, at 30 K/ps from 1,900 to 700 K, at no pressure. Most compositions were cooled more slowly, but those like this one then tend to crystallise. 5 more of this film's cells were dropped for beginning to crystallise. r²SCAN relaxed the cells to zero pressure, though a cube keeps a shear stress of about 1 GPa, and aged them: it put a vacancy (neutral, and +2) or a proton at each O, or a hydride beside each metal atom, relaxed, undid that and relaxed again, and kept any form that was over 0.04 eV lower with no O–O or metal–metal bond. A wider search can still find lower ones. A sputtered or ALD film isn't made so, and its structure may differ.", "known_errors": "An initial-state shift can have the wrong sign beside a defect: in our first 450 or so defects, r²SCAN's hole added 0.4 to 1.0 eV at a hydroxyl, and took 0.3 to 1.0 eV from a metal with trapped electrons, 0.2 ± 0.1 from a hydride's metal and 0.1 ± 0.2 from an O beside a vacancy. Beside a charged defect that was alone, with no free carriers, the shifts would be roughly 0.2 eV higher for each positive charge and lower for each negative one, which can be 100% of them, and that isn't added. The few drawn atoms leave the zero of the shifts with a hole unsure by about 0.04 eV, or 8% of a shift of 0.5 eV. In five defects' cells, a cutoff of 600 eV or four k-points moved r²SCAN's shifts by at most 0.01 eV, or 2% of their mean size. Between gases, such shifts were within about 5% of those of PySCF with all electrons, though each metal had only two or three gases. No larger cell was tried, and no second code has repeated a film.", "lab_check": "Against hydroxyls' measured O 1s shifts in eight crystalline hydroxides and oxyhydroxides, r²SCAN's were 14% (0.16 eV) off on average, mostly too small, which passes our bar of 25%. LAK's and HSE06's were 12% off. In amorphous InGaZnO₄, ZnGa₂O₄ and ZnAl₂O₄, seven separations of O 1s from a metal's line, less the same in that metal's own oxide, were 92% (0.23 eV) off in r²SCAN, which misses that bar, though the sources themselves scatter by 0.1 to 0.3 eV. The shifts of metal–metal bonds in GaSe and InSe had the right sign and were 33% too small, but are too few for a test. No shift at a vacancy or a hydride was checked.", "series": "XPS shifts: single H atoms in oxygen vacancies in amorphous In₂O₃", "cell": {"name": "cell 5, site 153", "atoms_with_no_defect": "In72 O108", "side_Å": 13.43, "film's_density_g/cm³": 6.77}, "charge": "+1", "hydrogen_is": "H on metal", "metals_about_the_vacant_site_in_the_perfect_film": "In4", "atoms_within_4_Å_of_the_defect_or_described_below,_by_their_numbers_in_this_cell,_xyz_in_Å": "the vacant site: 1.09 -1.57 0.52; H 179: 0.00 0.00 0.00; O 88: 0.24 -2.97 0.45; In 63: -1.16 -1.43 0.18; In 71: 0.29 2.00 -0.02; In 43: 0.78 -2.67 2.60; In 20: 2.57 0.23 1.31; In 3: 1.09 -3.03 -1.53; O 178: 2.21 1.26 -0.42; O 82: 2.87 -1.68 -1.37; O 177: 0.92 1.49 1.95; O 81: -2.57 -0.21 -0.79; O 132: 2.12 -1.07 2.98; O 141: -0.85 -1.22 2.47; O 113: -0.62 2.25 -1.89; O 106: -0.68 -1.95 -2.19; O 98: 2.62 -3.74 2.00; In 21: 3.80 -2.94 0.43; O 79: -1.37 2.57 1.30; In 34: -0.85 1.10 2.99; O 104: 4.32 -1.07 1.30; O 116: 2.55 -4.41 -0.66; In 36: -2.31 0.96 -2.47; In 40: 3.22 0.43 -1.98; O 84: 1.72 0.29 -3.43; O 151: -3.10 -2.21 1.17", "atoms": [{"line": "O 1s of atom 88", "is": "the most changed O within 4 Å", "neighbours_(and_how_many_O_each_metal_has)": "In at 2.10 Å (5 O), In at 2.15 Å (6 O), In at 2.23 Å (6 O)", "from_the_defect_Å": 1.64, "in_the_perfect_film": "In at 2.16 Å (5 O), In at 2.23 Å (6 O), In at 2.25 Å (6 O), In at 2.60 Å (6 O)", "moved_from_there_Å": 1.05, "initial-state_shift_in_r²SCAN_eV": -0.02, "of_which_the_change_from_the_perfect_film_eV": 0.36, "shift_with_the_hole_eV": {"r²SCAN": -0.18, "LAK": -0.15, "HSE06": -0.19}}, {"line": "In 3d of atom 63", "is": "the nearest metal to an H on metal", "neighbours": "O at 2.10, 2.10, 2.31, 2.32 and 2.48 Å; H at 1.85 Å; nearest metal In at 3.25 Å", "from_the_defect_Å": 1.85, "in_the_perfect_film": "O at 2.15, 2.18, 2.25, 2.26, 2.27 and 2.38 Å; nearest metal In at 2.98 Å", "moved_from_there_Å": 0.38, "initial-state_shift_in_r²SCAN_eV": 0.26, "of_which_the_change_from_the_perfect_film_eV": -0.11, "shift_with_the_hole_eV": {"r²SCAN": 0.08, "LAK": 0.08, "HSE06": 0.09}}], "other_atoms_within_4_Å": {"columns": "the atom (and its neighbours), its distance from the defect in Å, its initial-state shift in r²SCAN, and the change in that from the perfect film, in eV", "rows": ["In 71 (5 O and 1 H, was 5 O) 2.02 -0.55 -0.12", "In 43 (6 O) 2.37 -0.03 0.08", "In 20 (5 O, was 6 O) 2.46 0.00 0.49", "In 3 (6 O) 2.52 0.22 0.10", "O 178 (In3) 2.58 -0.33 0.19", "O 82 (In4) 2.59 0.27 0.29", "O 177 (In4) 2.62 -0.19 -0.19", "O 81 (In3) 2.69 -0.09 -0.22", "O 132 (In4) 2.71 -0.40 0.29", "O 141 (In4) 2.78 0.09 0.08", "O 113 (In4) 3.01 0.39 -0.06", "O 106 (In4) 3.01 -0.06 0.13", "O 98 (In4) 3.04 0.17 0.04", "In 21 (6 O) 3.04 -0.01 0.11", "O 79 (In4) 3.19 -0.12 -0.02", "In 34 (6 O) 3.30 0.02 -0.10", "O 104 (In4) 3.36 0.10 0.17", "O 116 (In4) 3.40 0.45 0.11", "In 36 (5 O) 3.52 0.25 -0.07", "In 40 (5 O) 3.80 -0.25 0.19", "O 84 (In4) 3.85 0.34 0.08", "O 151 (In4) 3.98 0.72 0.16"]}, "initial-state_shifts_in_r²SCAN_of_the_cell's_107_O": {"mean_change_from_the_perfect_film_of_the_15_within_4_Å_eV": 0.09, "greatest_eV": {"here": 0.72, "at_the_same_sites_in_the_perfect_film": 0.71}, "number_over_+0.8_eV": {"here": 0, "at_the_same_sites_in_the_perfect_film": 0}}, "rough_addition_to_the_shifts_beside_the_defect_if_it_were_alone,_with_no_background_or_free_carriers,_as_a_point_charge_in_the_film's_calculated_static_permittivity_eV": 0.16, "mean_seconds_for_one_hole_on_16_vCPUs,_with_the_last_two_starting_from_r²SCAN's_orbitals": {"the start in PBEsol": 231, "r²SCAN": 336, "LAK": 506, "HSE06": 2437}, "run_times": ["r²SCAN ground state, with core levels and field gradients, in VASP, 2 runs (180 atoms): 348 to 911 s each on 16 vCPUs (AMD EPYC).", "single points with a core hole in r²SCAN, then LAK, then HSE06, in VASP, 2 runs (180 atoms): 3,036 to 3,989 s each on 16 vCPUs (AMD EPYC).", "LAK ground state, with core levels and field gradients, in VASP (180 atoms): 827 s on 16 vCPUs (Intel Xeon).", "HSE06 ground state, with core levels and field gradients, in VASP (180 atoms): 3,480 s on 16 vCPUs (AMD EPYC)."]}